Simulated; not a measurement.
{"series": "on hydroxylated monoclinic ZrO₂(-111), with 4.5 bridging OH per nm²: first HfL₄ binds at O–H and loses L as HL; and in this step the grafted group loses L as HL to another O–H", "what_changes": "the ligand L", "about": "These values are gathered from the members' own records, and the series may have further members that aren't given here. A pair of members is compared in the methods that have both. The methods disagree on it if two put it in opposite orders, each by more than any stated margin, and it's otherwise too close to tell if one is within that margin. Signs are counted likewise. A percentage is null where the mean size is within the margin. Agreement between methods doesn't show that they're right.", "quantities": [{"quantity": "the barrier from the lowest earlier minimum on the surface to the saddle, in eV", "methods_and_checks": ["Plane-wave PAW DFT on slabs in the DFT code, with no zero-point terms. A learned potential proposed the structures, r²SCAN+rVV10 converged them, and any other method is a single point on those. This sort of step missed our check against measurements. Against 4 measured apparent activation energies, of silanes with silica's OH and of water with Al–CH₃, with zero-point terms added, r²SCAN+rVV10 was off by 0.27 eV on average (31% of their mean size), and too low in 2. On the same structures the error was 0.26 eV (30%) in HSE06-D3(BJ), 0.28 eV (33%) in rev-vdW-DF2, 0.48 eV (56%) in RPBE. Of 5 differences over 0.3 eV between those cases, r²SCAN+rVV10 had the right sign in 3, and was off by 0.45 eV (55%) on average. One reference was measured in supercritical CO₂, and one is our slope through two measured rates. No barrier of a metal precursor, or on a nitride, was checked. As a rough test of energies, one molecule's ligand exchanges in r²SCAN+rVV10 released this share of a whole cycle's measured heat, which includes the film's condensation: 72% for Al₂O₃. RPBE has no dispersion term, so can put a state that dispersion binds, as it does a large adsorbed molecule, far too high. The methods' agreement is therefore also counted without it."], "members": [{"member": "Cl", "note": "Its own record lists a doubt. Its saddle is very loose, or another motion's.", "r²SCAN+rVV10": 1.63, "HSE06-D3(BJ)": 1.68, "rev-vdW-DF2": 1.52, "RPBE": 1.53, "ωB97M-V": 1.7}, {"member": "NEtMe", "note": "Its own record lists a doubt. Its largest rise ends at a product far above its lowest.", "r²SCAN+rVV10": 1.15, "HSE06-D3(BJ)": 1.22, "rev-vdW-DF2": 1.03, "RPBE": 0.69, "ωB97M-V": 1.35}, {"member": "NMe₂", "note": "Its own record lists a doubt. Its step draws two distant sites together, and its energies may be far lower at a closer pair.", "r²SCAN+rVV10": 1.2, "HSE06-D3(BJ)": 1.27, "rev-vdW-DF2": 1.09, "RPBE": 0.89, "ωB97M-V": 1.39}], "agreement": {"margin": 0.03, "all methods but RPBE": {"on_each_member's_sign": {"agree": 3, "disagree": 0}, "on_each_pair's_order": {"agree": 3, "disagree": 0}}, "all methods": {"on_each_member's_sign": {"agree": 3, "disagree": 0}, "on_each_pair's_order": {"agree": 3, "disagree": 0}}, "HSE06-D3(BJ) against r²SCAN+rVV10": {"on_each_member's_sign": {"agree": 3, "disagree": 0}, "on_each_pair's_order": {"agree": 3, "disagree": 0}, "mean_difference": 0.0633, "mean_absolute_difference_as_percent_of_the_mean_size": 4.8, "mean_absolute_difference_in_changes_between_members_as_percent_of_their_mean_size": 4.2}, "rev-vdW-DF2 against r²SCAN+rVV10": {"on_each_member's_sign": {"agree": 3, "disagree": 0}, "on_each_pair's_order": {"agree": 3, "disagree": 0}, "mean_difference": -0.113, "mean_absolute_difference_as_percent_of_the_mean_size": 8.5, "mean_absolute_difference_in_changes_between_members_as_percent_of_their_mean_size": 2.1}, "ωB97M-V against r²SCAN+rVV10": {"on_each_member's_sign": {"agree": 3, "disagree": 0}, "on_each_pair's_order": {"agree": 3, "disagree": 0}, "mean_difference": 0.153, "mean_absolute_difference_as_percent_of_the_mean_size": 11.6, "mean_absolute_difference_in_changes_between_members_as_percent_of_their_mean_size": 27.1}, "RPBE against r²SCAN+rVV10": {"on_each_member's_sign": {"agree": 3, "disagree": 0}, "on_each_pair's_order": {"agree": 3, "disagree": 0}, "mean_difference": -0.29, "mean_absolute_difference_as_percent_of_the_mean_size": 21.9, "mean_absolute_difference_in_changes_between_members_as_percent_of_their_mean_size": 75.0}}}, {"quantity": "the largest rise on the whole way from the reactants to the products, any desorption included, in eV", "methods_and_checks": ["Plane-wave PAW DFT on slabs in the DFT code, with no zero-point terms. A learned potential proposed the structures, r²SCAN+rVV10 converged them, and any other method is a single point on those. This sort of step missed our check against measurements. Against 4 measured apparent activation energies, of silanes with silica's OH and of water with Al–CH₃, with zero-point terms added, r²SCAN+rVV10 was off by 0.27 eV on average (31% of their mean size), and too low in 2. On the same structures the error was 0.26 eV (30%) in HSE06-D3(BJ), 0.28 eV (33%) in rev-vdW-DF2, 0.48 eV (56%) in RPBE. Of 5 differences over 0.3 eV between those cases, r²SCAN+rVV10 had the right sign in 3, and was off by 0.45 eV (55%) on average. One reference was measured in supercritical CO₂, and one is our slope through two measured rates. No barrier of a metal precursor, or on a nitride, was checked. As a rough test of energies, one molecule's ligand exchanges in r²SCAN+rVV10 released this share of a whole cycle's measured heat, which includes the film's condensation: 72% for Al₂O₃. RPBE has no dispersion term, so can put a state that dispersion binds, as it does a large adsorbed molecule, far too high. The methods' agreement is therefore also counted without it."], "members": [{"member": "Cl", "note": "Its own record lists a doubt.", "r²SCAN+rVV10": 2.21, "HSE06-D3(BJ)": 2.24, "rev-vdW-DF2": 2.0, "RPBE": 1.65, "ωB97M-V": 2.27}, {"member": "NEtMe", "note": "Other bonds changed too, so its value isn't this step's."}, {"member": "NMe₂", "note": "Its own record lists a doubt. Its step draws two distant sites together, and its energies may be far lower at a closer pair.", "r²SCAN+rVV10": 1.2, "HSE06-D3(BJ)": 1.27, "rev-vdW-DF2": 1.09, "RPBE": 0.89, "ωB97M-V": 1.39}], "agreement": {"margin": 0.03, "all methods but RPBE": {"on_each_member's_sign": {"agree": 2, "disagree": 0}, "on_each_pair's_order": {"agree": 1, "disagree": 0}}, "all methods": {"on_each_member's_sign": {"agree": 2, "disagree": 0}, "on_each_pair's_order": {"agree": 1, "disagree": 0}}, "HSE06-D3(BJ) against r²SCAN+rVV10": {"on_each_member's_sign": {"agree": 2, "disagree": 0}, "on_each_pair's_order": {"agree": 1, "disagree": 0}, "mean_difference": 0.05, "mean_absolute_difference_as_percent_of_the_mean_size": 2.9, "mean_absolute_difference_in_changes_between_members_as_percent_of_their_mean_size": 4.0}, "rev-vdW-DF2 against r²SCAN+rVV10": {"on_each_member's_sign": {"agree": 2, "disagree": 0}, "on_each_pair's_order": {"agree": 1, "disagree": 0}, "mean_difference": -0.16, "mean_absolute_difference_as_percent_of_the_mean_size": 9.4, "mean_absolute_difference_in_changes_between_members_as_percent_of_their_mean_size": 9.9}, "ωB97M-V against r²SCAN+rVV10": {"on_each_member's_sign": {"agree": 2, "disagree": 0}, "on_each_pair's_order": {"agree": 1, "disagree": 0}, "mean_difference": 0.125, "mean_absolute_difference_as_percent_of_the_mean_size": 7.3, "mean_absolute_difference_in_changes_between_members_as_percent_of_their_mean_size": 12.9}, "RPBE against r²SCAN+rVV10": {"on_each_member's_sign": {"agree": 2, "disagree": 0}, "on_each_pair's_order": {"agree": 1, "disagree": 0}, "mean_difference": -0.435, "mean_absolute_difference_as_percent_of_the_mean_size": 25.5, "mean_absolute_difference_in_changes_between_members_as_percent_of_their_mean_size": 24.8}}}, {"quantity": "the reaction energy, in eV", "methods_and_checks": ["Plane-wave PAW DFT on slabs in the DFT code, with no zero-point terms. A learned potential proposed the structures, r²SCAN+rVV10 converged them, and any other method is a single point on those. This sort of step missed our check against measurements. Against 4 measured apparent activation energies, of silanes with silica's OH and of water with Al–CH₃, with zero-point terms added, r²SCAN+rVV10 was off by 0.27 eV on average (31% of their mean size), and too low in 2. On the same structures the error was 0.26 eV (30%) in HSE06-D3(BJ), 0.28 eV (33%) in rev-vdW-DF2, 0.48 eV (56%) in RPBE. Of 5 differences over 0.3 eV between those cases, r²SCAN+rVV10 had the right sign in 3, and was off by 0.45 eV (55%) on average. One reference was measured in supercritical CO₂, and one is our slope through two measured rates. No barrier of a metal precursor, or on a nitride, was checked. As a rough test of energies, one molecule's ligand exchanges in r²SCAN+rVV10 released this share of a whole cycle's measured heat, which includes the film's condensation: 72% for Al₂O₃. RPBE has no dispersion term, so can put a state that dispersion binds, as it does a large adsorbed molecule, far too high. The methods' agreement is therefore also counted without it."], "members": [{"member": "Cl", "note": "Its own record lists a doubt.", "r²SCAN+rVV10": 1.98, "HSE06-D3(BJ)": 1.92, "rev-vdW-DF2": 1.74, "RPBE": 0.91, "ωB97M-V": 2.06}, {"member": "NEtMe", "note": "Its own record lists a doubt. Its largest rise ends at a product far above its lowest.", "r²SCAN+rVV10": 0.69, "HSE06-D3(BJ)": 0.76, "rev-vdW-DF2": 0.44, "RPBE": -1.18, "ωB97M-V": 0.78}, {"member": "NMe₂", "note": "Its own record lists a doubt. Its step draws two distant sites together, and its energies may be far lower at a closer pair.", "r²SCAN+rVV10": 0.69, "HSE06-D3(BJ)": 0.74, "rev-vdW-DF2": 0.47, "RPBE": -0.84, "ωB97M-V": 0.75}], "agreement": {"margin": 0.03, "all methods but RPBE": {"on_each_member's_sign": {"agree": 3, "disagree": 0}, "on_each_pair's_order": {"agree": 2, "disagree": 0, "too_close_to_tell": 1}}, "all methods": {"on_each_member's_sign": {"agree": 1, "disagree": 2}, "on_each_pair's_order": {"agree": 2, "disagree": 0, "too_close_to_tell": 1}}, "HSE06-D3(BJ) against r²SCAN+rVV10": {"on_each_member's_sign": {"agree": 3, "disagree": 0}, "on_each_pair's_order": {"agree": 2, "disagree": 0, "too_close_to_tell": 1}, "mean_difference": 0.02, "mean_absolute_difference_as_percent_of_the_mean_size": 5.4, "mean_absolute_difference_in_changes_between_members_as_percent_of_their_mean_size": 10.1}, "rev-vdW-DF2 against r²SCAN+rVV10": {"on_each_member's_sign": {"agree": 3, "disagree": 0}, "on_each_pair's_order": {"agree": 2, "disagree": 0, "too_close_to_tell": 1}, "mean_difference": -0.237, "mean_absolute_difference_as_percent_of_the_mean_size": 21.1, "mean_absolute_difference_in_changes_between_members_as_percent_of_their_mean_size": 2.3}, "ωB97M-V against r²SCAN+rVV10": {"on_each_member's_sign": {"agree": 3, "disagree": 0}, "on_each_pair's_order": {"agree": 2, "disagree": 0, "too_close_to_tell": 1}, "mean_difference": 0.0767, "mean_absolute_difference_as_percent_of_the_mean_size": 6.8, "mean_absolute_difference_in_changes_between_members_as_percent_of_their_mean_size": 2.3}, "RPBE against r²SCAN+rVV10": {"on_each_member's_sign": {"agree": 1, "disagree": 2}, "on_each_pair's_order": {"agree": 2, "disagree": 0, "too_close_to_tell": 1}, "mean_difference": -1.49, "mean_absolute_difference_as_percent_of_the_mean_size": 133.0, "mean_absolute_difference_in_changes_between_members_as_percent_of_their_mean_size": 62.0}}}]}